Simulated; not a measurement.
{"formula": "Ag2ScInO4", "space_group": "P-3m1", "property": "point defect", "of": {"defect": "Sn on In's site"}, "method": {"name": "HSE06 supercell at one k-point, with the atoms held where r²SCAN left them after a search in PBEsol, and corrected for its size", "program": "VASP 6.6.1, with our DFT code for the band gap and the permittivities, and pydefect 0.10.1 for the correction"}, "notes": ["Charges from +1 to −1 were calculated, in a supercell of 72 atoms whose images lie 9.7 Å apart. There, at one mean-value k-point, away from Γ, VASP relaxed nine defect structures with PBEsol, and then, with r²SCAN, the best at each charge that the defect held. A relaxation stops, often at its first step in the second functional, once it is predicted to gain under 4 meV more in the first or 8 meV in the second, and that gain is counted. One that runs out of steps may have up to 50 meV left. The size correction (after Kumagai and Oba) uses a static permittivity of 7.9 to 11.8 by axis.", "Only the nearest neighbours are listed, so longer bonds may be left out.", "A shallow level's depth isn't the hybrid's own, since the model takes its mass and permittivity from the study in r²SCAN.", "The remaining notes are on the crystal's structure and ground state.", "r²SCAN puts Cu's and Ag's filled d levels too high, so such a compound's gap is typically 0.8 to 1.5 eV too narrow, and can close."], "caution": "Some of these results are doubtful; see the notes after them.", "structure": {"cell": {"a": 3.243, "c": 12.524}, "sites": [["Ag", "2d", "1/3", "2/3", 0.246], ["Sc", "1a", 0, 0, 0], ["In", "1b", 0, 0, 0.5], ["O", "2d", "1/3", "2/3", 0.0805], ["O", "2d", "1/3", "2/3", 0.4126]], "relaxed_in": "r²SCAN", "starting_structure": "a calculated one from the Open Quantum Materials Database"}, "values": {"host_band_gap_eV": 2.18, "stable_charges": [1, 0], "transition_levels": [{"charges": "+1/0", "above_valence_band_eV": 2.13, "below_conduction_band_eV": 0.05, "kind": "shallow donor"}]}, "ground_state": {"method": "r²SCAN", "program": "our DFT code", "energy_above_hull_meV_per_atom": 3, "magnetic_order": "none"}, "notes_on_the_results": {"notes": ["VASP then ran HSE06 on two of the defect's structures and on the perfect cell, with the atoms held. Those are the states that were stable in r²SCAN or might become so, and the hybrid hasn't tested any other charge. The valence-band top is the perfect cell's highest level, moved by r²SCAN's step from its k-point to the true top, and the gap of 2.2 eV is HSE06's by our DFT code.", "As the Fermi level rises through the gap, the defect's charge goes from +1 to 0. (+1/0) is shallow: no deeper state of its electron was found, and a hydrogen-like model with a calculated band mass of 0.4 free-electron masses binds it by roughly 0.052 eV. No negative state was found to be stable in the gap.", "Counting from the valence-band top, the study from r²SCAN's energies, in the same gap, has (+1/0) shallow, about 0.052 eV from the conduction-band bottom by a hydrogen-like model.", "At a charge of +1, it has 6 O at 2.08 Å, where In had 6 O at 2.17 Å.", "In HSE06 some of the charge is in a band at a charge of 0, so that state is left out.", "At a charge of −1 the extra electrons spread widely from each of the search's usual starting structures that settled in PBEsol, whose conduction band lies too low. So three distorted starting structures were relaxed again at a k-point where that band lies 0.80 eV higher. None gave a settled structure with those electrons localised in the gap. A DX centre isn't ruled out.", "These further numbers aren't settled. A state at a charge of 0 isn't counted, since some of the charge is in a band. If it is counted, then by HSE06's own states, at +1 and 0, (+1/0) lies 0.05 eV inside the conduction band. The energy of so spread an electron depends on the cell. At its one k-point, the perfect crystal's lowest empty level lies 0.58 eV above the conduction-band bottom, and the electron gains up to 0.13 eV by exchange with itself."], "on_the_method": {"known_error": "Twenty donors' levels were 0.13 eV from measured ones on average, but the eight deeper than 0.1 eV were 0.3 off and the worst 1.2."}}, "run_times": {"this_property": ["Our DFT code, r²SCAN single point (8 atoms, 98 k-points): 7 s on 4 vCPUs (Intel Xeon).", "Our DFT code, HSE06 single point with band energies (8 atoms, 225 k-points, bands at 2 k-points): 63 s on 16 vCPUs (AMD EPYC).", "Our DFT code, r²SCAN single point with band energies (8 atoms, 225 k-points, bands at 4 k-points): 7 s on 4 vCPUs (Intel Xeon).", "Our DFT code, r²SCAN DFPT Γ-point phonons, permittivity and Born charges with their ground state (8 atoms, 225 k-points, further k-points of its own for the field's response): 25 s on 16 vCPUs (AMD EPYC).", "pydefect, finite-size charge corrections, 9 runs: 2 to 3 s each on 4 vCPUs, summing to 23 s.", "Its runs, timed or not, include those on the perfect crystal, and the semilocal search for the defect's structures."]}}